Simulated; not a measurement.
{"formula": "Mg3IrCu", "space_group": "Cmcm", "property": "Bader charges", "method": {"name": "r²SCAN, with Bader's analysis of the density", "program": "our DFT code", "known_error": "In our tests on over 100 crystals, our DFT code's and VASP's mean charges of an element differed by 0.01 e in the median, and by about 0.3 e at most, in perchlorates, where our DFT code's match a calculation with all the electrons."}, "notes": ["Sites are numbered by element in the order of the structure's list, and are given only where an element's atoms differ by 0.05 e or more.", "A Bader charge is not an oxidation state: in a salt it's usually smaller, and in an alloy it also counts how the atoms share the space.", "Our own script averages the atoms' charges, and gives any maximum of the density on a bond between two like atoms of a non-metal or metalloid to those atoms.", "Electrons between the atoms, as in an electride, count as an atom's unless the density has a maximum there.", "The values leave out spin–orbit coupling."], "values": {"mean_charges_e": {"Mg": 1.49, "Ir": -3.3, "Cu": -1.17}, "charges_of_unlike_sites_e": {"Mg1": 1.49, "Mg2": 1.59, "Mg3": 1.38}, "mean_basin_volumes_Å3": {"Mg": 6.6, "Ir": 38.6, "Cu": 22.6}}, "structure": {"cell": {"a": 4.461, "b": 16.319, "c": 4.457}, "sites": [["Mg", "4c", 0, 0.0653, 0.25], ["Mg", "4c", 0, 0.2492, 0.25], ["Mg", "4c", 0, 0.4309, 0.25], ["Ir", "4c", 0, 0.8453, 0.25], ["Cu", "4c", 0, 0.6613, 0.25]], "relaxed_in": "r²SCAN", "starting_structure": "a calculated one from the Alexandria database"}, "ground_state": {"method": "r²SCAN", "program": "our DFT code", "energy_above_hull_meV_per_atom": 66, "magnetic_order": "none"}, "run_times": {"this_property": ["Our DFT code, r²SCAN single point with Bader charges (10 atoms, 540 k-points): 41 s on 4 vCPUs (AMD EPYC)."]}}